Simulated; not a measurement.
{"formula": "LaSeF", "space_group": "P6_3/mmc", "property": "point defect", "of": {"defect": "interstitial La"}, "method": {"name": "r²SCAN supercell at one k-point, searched from several starting structures in PBEsol, relaxed in VASP, given its energies by single points in our DFT code, corrected for its size, and set against HSE06's band edges", "program": "VASP 6.6.1 for the supercells' structures, with our DFT code for their energies, our DFT code for the band edges and the permittivity, and pydefect 0.10.1 for the correction", "known_error": "This sort of defect wasn't checked systematically, but donors' levels deeper than 0.1 eV were 0.4 eV from measured ones on average, and anion vacancies' 0.6 eV; formation energies were 0.5 eV off for Schottky and Frenkel pairs, nearly all in halides, and a like calculation of neutral oxygen vacancies was 0.8 eV off. All those tests but the oxygen vacancies' had VASP's energies for the supercells, and not our DFT code's. The cells weren't relaxed again in our DFT code, which would usually change the energies only slightly."}, "notes": ["Charges from +3 to −1 were calculated, in a supercell of 48 atoms whose images lie 11.0 Å apart. There, at one mean-value k-point, away from Γ, VASP relaxed 13 defect structures with PBEsol, and then, with r²SCAN, the best at each charge that the defect held. A relaxation stops, often at its first step in the second functional, once it is predicted to gain under 4 meV more in the first or 8 meV in the second, and that gain is counted. One that runs out of steps may have up to 50 meV left. The size correction (after Kumagai and Oba) uses a static permittivity of 18 to 21 by axis.", "The remaining notes are on the crystal's structure and ground state.", "The gap in r²SCAN is typically 20 to 30% too narrow, by our tests."], "caution": "Some of these results are doubtful; see the notes after them.", "values": {"host_band_gap_eV": 2.63, "stable_charges": [3, 2], "further_charges_may_be_stable": true, "transition_levels": [{"charges": "+3/+2", "above_valence_band_eV": null, "below_conduction_band_eV": null}], "formation_energy_with_fermi_level_at_valence_band_top_eV": {"+3": -1.65, "+2": null}, "formation_energy_with_fermi_level_in_mid_gap_eV": 2.29, "growth_for_these_energies": {"favours_the_defect": "most", "chemical_potentials_from_elements_at_0_K_eV": {"La": -1.57}, "in_equilibrium_with": ["solid La₂SeF₄ (structure by analogy)", "solid LaSe from the Materials Project"]}, "opposite_growth": {"chemical_potentials_from_elements_at_0_K_eV": {"La": -5.75}, "in_equilibrium_with": ["solid La₂SeF₄ (structure by analogy)", "solid LaSe₂ from the Materials Project"], "adds_to_formation_energy_eV": 4.19}, "unpaired_electrons": {"+3": 0, "+2": 1}}, "structure": {"cell": {"a": 4.223, "c": 8.247}, "sites": [["La", "2c", "1/3", "2/3", 0.25], ["Se", "2a", 0, 0, 0], ["F", "2d", "1/3", "2/3", 0.75]], "relaxed_in": "r²SCAN", "starting_structure": "a calculated one from the Materials Project"}, "ground_state": {"method": "r²SCAN", "program": "our DFT code", "energy_above_hull_meV_per_atom": 0, "magnetic_order": "none"}, "notes_on_the_results": {"notes": ["Aligned by the mean electrostatic potential, HSE06's valence-band top lies 0.30 eV below r²SCAN's, and its conduction-band bottom 0.17 eV above r²SCAN's, whose gap is 2.16 eV with the supercell's settings. Unless it is said below, a deep level stays put while those edges move, so its depth changes by that edge's shift.", "The formation energies and levels are from single points in our DFT code with r²SCAN, at the same k-point, on the structures that VASP relaxed: the perfect cell's and the defect's at charges of +3, +2, +1, 0 and −1, and also as the trapped electron distorts it. The elements' energies are our DFT code's too, as the chemical potentials are. The structures, the spins, the orbitals that decide which states count, the band masses and the relaxation that follows a capture are VASP's. So are r²SCAN's own gap and band edges above.", "The charges' crossing (+3/+1) lies 2.25 eV above the valence-band top. It isn't known whether the defect can turn negative.", "At a charge of +3, it has 4 F at 2.37 to 2.52 Å and 3 Se at 2.75 to 2.79 Å, and one La atom has moved 1.6 Å away from it. At a charge of +1, with two unpaired electrons and 72% of the atoms' spin on two La, it has 4 F at 2.46 to 2.74 Å, 1 La at 2.75 Å and 3 Se at 2.84 Å, and one La atom has moved 1.4 Å away from it. At a charge of +2 the defect has the localised electron. It is shared by two La, which close from 3.11 to 2.88 Å and hold 35% of its orbital each.", "From its element at 0 K, whatever else that would form, it costs 1.57 eV less.", "The following capture's numbers are only for information, and aren't settled, since the energy of one of its two charges isn't. At a charge of +2 the defect can capture a hole from the valence-band top, which frees 2.11 eV. The atoms then move, by 3.6 amu^½ Å in mass-weighted distance, and give 0.68 eV to phonons, so the emission peaks at 1.43 eV. Of that relaxation, 0.23 eV is the correction for the cell's size, mostly for the ions' polarisation beyond it. The motion and its forces are only those within the cell. By the forces that set off that motion, the phonons' mean energy is 27 meV, and so the Huang–Rhys factor is 25. That makes the band 0.32 eV wide at half its height in the cold, and 0.46 eV at 300 K. The two states' parabolas cross 0.75 eV up, which is the classical barrier to capture without light. Any error in HSE06's gap passes into these energies.", "Where La has a partly filled d or f shell, its levels are less sure, since r²SCAN misplaces such a shell. Much of the conduction-band bottom lies on La, whose 4f levels r²SCAN misplaces, so the defect's levels are less sure than usual. Not every starting structure settled in the search for a distortion that traps an electron at a charge of +3, so a lower state at a charge of +2 may have been missed.", "These further numbers aren't settled. A state at a charge of 0 isn't counted, since this method can't put a further, loosely held electron on the same footing as the trapped first one. If it is counted, then by r²SCAN's own states, at +3, +2, +1, 0 and −1, without the trapped one, (+1/0) lies 0.25 eV inside the conduction band. A carrier in a wide orbital is counted from its band edge there, and moves with it from r²SCAN to HSE06. The energy of so spread an electron depends on the cell. At its one k-point, the perfect crystal's lowest empty level lies 0.47 eV above the conduction-band bottom.", "At a charge of +2 the electron settles on La, whose empty 4f levels r²SCAN puts too low, so that charge's energy and levels aren't settled. Whether a charge more negative than +2 is stable isn't known, since that turns on an energy that this method can't give.", "These numbers aren't settled, and are only for information. With the Fermi level at the valence-band top, the formation energy came out at 0.46 eV at a charge of +2, 2.85 eV at +1 and 5.45 eV or less at 0. A bound isn't a run's energy, but that of the next charge with a weakly bound carrier added. A localised carrier's energy is from an orbital of the distorted cell without it, and moves with its band edge from r²SCAN to HSE06. Counted from the valence-band top, the runs put the level (+3/+2) at 2.11 eV and the level (+2/+1) at 2.39 eV.", "F₂ is taken as no richer than at 1000 K and 1 bar, and all else is at 0 K. With the Fermi level less than 0.55 eV above the valence-band top its energy is below zero, so it would form until it had pushed the Fermi level back.", "The size correction reaches 2.3 eV, so the energy at a charge of +3 is less sure. Each charge's spin was chosen at a k-point that splits degenerate levels, and in PBEsol unless another came close there, so a higher one may be the true one. Only its likeliest places were calculated, so a lower one may have been missed. Only the nearest neighbours are listed, so longer bonds may be left out. HSE06 often makes so wide a gap too narrow, by a few tenths of an eV or, in the widest, by over 2 eV, so levels may lie further from one edge or both than is given, and one just inside the true gap may be missed. The edges' error also passes into the formation energies of charged states, and of those with a shallow or localised carrier.", "Since r²SCAN puts La's 4f levels too low, the charge of +2 may not be stable at all.", "The remaining notes are on the crystal's structure and ground state.", "Only estimates put some other structures of this formula higher, so one may still be lower. They rest partly on a stored DFT result in our DFT code's r²SCAN+D4, shifted by a fit to the scale of our DFT code's r²SCAN, and partly on structures that a learned potential relaxed, and DFT didn't."]}, "run_times": {"this_property": ["Our DFT code, r²SCAN single point, 8 runs: from 6 s (6 atoms, 108 k-points) to 65 s (49 atoms, 1 k-point, spin-polarised) on 4 vCPUs, summing to 3.8 min.", "Our DFT code, HSE06 single point (6 atoms, 108 k-points): 20 s on 16 vCPUs (AMD EPYC).", "Our DFT code, r²SCAN single point with band energies, 2 runs (6 atoms, 196 k-points): 4 s (bands at 18 k-points) and 6 s (bands at 4 k-points) on 4 vCPUs.", "Our DFT code, r²SCAN DFPT Γ-point phonons, permittivity and Born charges with their ground state (6 atoms, 196 k-points, further k-points of its own for the field's response): 24 s on 16 vCPUs (AMD EPYC).", "pydefect, finite-size charge corrections, 26 runs: 1 to 3 s each on 4 vCPUs, summing to 62 s.", "Its runs, timed or not, include those on the perfect crystal, and any on an element, but not those behind its hull of competing phases."]}}